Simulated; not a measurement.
{"formula": "RbKRuF6", "space_group": "P312", "property": "band gap", "method": {"name": "HSE06, without phonons or spin–orbit coupling", "program": "dft", "known_error": "In our one test on a magnet of a 4d or 5d metal HSE06's gap was about 2 eV wider than the measured one, and in 44 magnetic insulators of 3d metals it missed by 0.7 eV on average."}, "notes": ["Excitations within a partly filled d shell can absorb light far below this gap.", "The remaining notes are on the crystal's structure and ground state.", "r²SCAN can choose the wrong magnetic order, or give one to a crystal that really has none."], "caution": "The crystal's structure or ground state is in some doubt; see the notes after the results.", "values": {"band_gap_eV": 2.52, "gap_type": "direct", "valence_top_at": "M", "conduction_bottom_at": "M", "least_direct_gap_eV": 2.52}, "structure": {"cell": {"a": 6.212, "c": 5.419}, "sites": [["Rb", "1a", 0, 0, 0], ["K", "1d", "1/3", "2/3", 0.5], ["Ru", "1f", "2/3", "1/3", 0.5], ["F", "6l", 0.4116, 0.0792, 0.7043]], "relaxed_in": "r²SCAN", "starting_structure": "a calculated one from the Alexandria database"}, "ground_state": {"method": "r²SCAN", "program": "dft", "energy_above_hull_meV_per_atom": 55, "band_gap_eV": 0.69, "magnetic_order": "ferromagnetic", "kind_of_order_is_decided_in_this_method": false}, "notes_on_the_results": {"notes": ["Both edges belong to the minority spin.", "The remaining notes are on the crystal's structure and ground state.", "The magnetic order is undecided, since the lowest states are too close to rank with confidence.", "A distortion to a lower symmetry strains the crystal by up to 0.6% and shifts atoms by up to 0.03 Å, which is averaged out in the structure that is given.", "The ground state leaves out spin–orbit coupling, which is strong on Ru, and can change or remove the moments, and with them the order and any gap."]}, "run_times": {"this_property": ["HSE06 single point with band energies (9 atoms, 48 k-points, bands at 1 k-point, spin-polarised): 14 s on 16 vCPUs (AMD EPYC)."]}}